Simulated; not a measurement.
{"formula": "GeTe2F12", "space_group": "Pnnm", "property": "electronic permittivity and Born charges", "method": {"name": "HSE06 perturbation theory, with the ions held, on the structure from r²SCAN", "program": "dft", "known_error": "In our tests of HSE06 on 19 crystals without moments, the electronic permittivity was typically 2% from the measured one, and at worst 35% too low."}, "notes": ["The indices and the reflectance, at normal incidence, hold well below the gap and above the vibrations, and the polarisability is by Clausius and Mossotti's relation. A single permittivity is a mean over directions, and the single index and the reflectance follow from the mean electronic permittivity. The principal indices are listed lowest first, and the birefringence is their spread.", "Tensors have x along a and y in the plane of a and b, and a Born tensor is that of the atom at its site's listed position, with a row for each direction of the field. An element's sites are numbered in the structure's order.", "The structure's stability wasn't tested in HSE06.", "The values leave out spin–orbit coupling.", "The remaining notes are on the crystal's structure and ground state.", "The gap of a halide in r²SCAN is typically 25 to 35% too narrow, by our tests."], "values": {"electronic_permittivity": 2.12, "refractive_index": 1.46, "principal_refractive_indices": [1.404, 1.47, 1.494], "birefringence": 0.09, "reflectance_below_the_gap": 0.034, "electronic_polarisability_Å3_per_formula_unit": 15.9, "electronic_permittivity_tensor": [[1.97, 0, 0], [0, 2.16, 0], [0, 0, 2.23]], "born_charges_e": [{"site": "Ge", "mean": 4.17, "tensor": [[3.49, 0.52, 0], [-0.2, 4.5, 0], [0, 0, 4.52]]}, {"site": "Te", "mean": 4.0, "tensor": [[3.37, 0.7, 0], [0.65, 4.13, 0], [0, 0, 4.49]]}, {"site": "F1", "mean": -1.26, "tensor": [[-1.34, -1.0, 0], [-0.91, -1.75, 0], [0, 0, -0.69]]}, {"site": "F2", "mean": -0.79, "tensor": [[-1.11, -0.26, 0], [-0.55, -0.71, 0], [0, 0, -0.53]]}, {"site": "F3", "mean": -0.8, "tensor": [[-0.63, -0.13, -0.21], [-0.29, -0.78, -0.36], [-0.48, -0.47, -1.0]]}, {"site": "F4", "mean": -1.22, "tensor": [[-0.7, 0.12, -0.21], [0.26, -1.18, 0.75], [-0.33, 0.77, -1.77]]}]}, "structure": {"cell": {"a": 7.09, "b": 10.832, "c": 6.369}, "sites": [["Ge", "2a", 0, 0, 0], ["Te", "4g", 0.3848, 0.2944, 0], ["F", "4g", 0.1621, 0.1274, 0], ["F", "4g", 0.3828, 0.6254, 0], ["F", "8h", 0.0176, 0.69, 0.2946], ["F", "8h", 0.1395, 0.924, 0.1989]], "relaxed_in": "r²SCAN", "starting_structure": "a guess, made by putting other elements into another crystal's structure, and relaxing or resizing it with learned potentials"}, "ground_state": {"method": "r²SCAN", "program": "dft", "energy_above_hull_meV_per_atom": 0, "magnetic_order": "none"}, "run_times": {"this_property": ["HSE06 single point (30 atoms, 8 k-points): 21 s on 16 vCPUs (AMD EPYC).", "HSE06 DFPT permittivity and Born charges with their ground state (30 atoms, 8 k-points, further k-points of its own for the field's response): 1.8 min on 16 vCPUs (AMD EPYC).", "Together these used 35 vCPU-minutes."]}}